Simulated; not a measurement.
{"formula": "SrInAlGe2", "space_group": "P3m1", "property": "optical response and colour of a metal", "method": {"name": "r²SCAN", "program": "dft", "known_error": "In our tests on 21 metals, its reflectance near 633 nm missed the measured one by 4 percentage points in the median, but by 19 to 28 in copper, TiN and AuAl₂, and in an earlier test by 38 in VN."}, "notes": ["The spectrum is that of independent particles, without local fields or spin–orbit coupling. The free electrons' damping isn't calculated, but taken as 0.1 eV. The transitions between bands are smeared by 0.1 eV, and their lifetimes, which would smooth peaks and dips, are left out.", "A reflectance is a flat surface's at normal incidence, and the colour is that of its mirror reflection in daylight. They and ε are means over polarisations. The film is free-standing and has that mean ε, and the sunlight is AM1.5G. The sphere is far smaller than the wavelength, and a value for a range is a mean over photon energy."], "caution": "Some of these results are doubtful; see the notes after them.", "values": {"unscreened_plasma_energy_of_free_electrons_eV": null, "polarisation_of_plasmon_and_onset": "none, as they are those of the mean ε", "lowest_plasmon_eV": null, "interband_onset_eV": null, "reflectance_percent": {"450 nm": 55, "550 nm": 48, "633 nm": 48, "650 nm": 48}, "permittivity_at_633_nm": {"ε1": 21, "ε2": 17}, "interband_ε2": {"0.5 eV": 5.2, "0.75 eV": 1.8, "1 eV": 1.1, "1.25 eV": 1.6, "1.5 eV": 8.4, "2 eV": 17, "3 eV": 28, "5 eV": 10}, "colour_CIELAB": {"L*": 75, "a*": 2, "b*": -6, "C*": 6}, "sunlight_absorbed_by_an_opaque_piece_percent": 55, "daylight_through_a_10_nm_film_percent": 21, "width_of_hyperbolic_range_eV": 0.0, "absorption_of_a_small_sphere_in_water_um2_per_um3": {"400 to 700 nm": 6.5, "700 to 1350 nm": 1.1}, "mean_interband_ε2_from_800_to_2500_nm": 2.8}, "structure": {"cell": {"a": 4.375, "c": 7.55}, "sites": [["Sr", "1a", 0, 0, 0], ["In", "1b", "1/3", "2/3", 0.3723], ["Al", "1c", "2/3", "1/3", 0.6337], ["Ge", "1b", "1/3", "2/3", 0.7392], ["Ge", "1c", "2/3", "1/3", 0.2648]], "relaxed_in": "r²SCAN", "starting_structure": "a calculated one from the Open Quantum Materials Database"}, "ground_state": {"method": "r²SCAN", "program": "dft", "energy_above_hull_meV_per_atom": 36, "magnetic_order": "none"}, "notes_on_the_results": {"notes": ["In this method it is a semimetal, whose few free carriers depend on how the Fermi level is smeared. Their plasma energy comes out about 1.3 eV (1.5 across c and 0.9 along c), which is too rough to count as a value, and the plasmon gets none either.", "Up to 8 eV, the mean ε₂ of the transitions between bands has a local peak of 29 at 2.8 eV. It is already over 1 at 0.3 eV, the lowest energy that is looked at, so no onset is given.", "At 633 nm, depending on the polarisation, it reflects 46% across c and 52% along c, a contrast of 7 points by the unrounded values.", "The absorption of a small sphere of it in water has no strong, clear peak between 0.5 and 5 eV, but rises to 49 μm² per μm³ by 5 eV. The sphere's plasmon needs ε₁ near −3.5 and a small ε₂.", "From 3.05 eV to 3.87 eV, ε₁ is negative for one polarisation and positive for another, and that is the widest of several such stretches. But to count as hyperbolic it has to be larger in size than ε₂ in both, and no such range is 0.05 eV wide. Within that stretch it comes nearest at 3.65 eV, where ε is −5.8 + 19i across c and 5.5 + 18i along c."]}, "run_times": {"this_property": ["r²SCAN single point with independent-particle optics (5 atoms, 576 k-points, 69 bands, k·p interpolation between the k-points): 44 s on 4 vCPUs (AMD EPYC)."]}}